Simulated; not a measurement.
{"formula": "NpH2", "space_group": "Fm-3m", "property": "plasma frequency and Fermi velocity", "method": {"name": "r²SCAN", "program": "The DFT code and BoltzTraP2 26.3.1", "known_error": "In our tests on 28 metals, its plasma frequencies missed the measured ones by 13% in the median and were mostly too high, most of all in the magnets Fe and FeSn, at 1.7 and 2.6 times the measured."}, "notes": ["BoltzTraP2 interpolated the bands from 140 irreducible k-points. The sums over the Fermi surface are at 300 K, without spin–orbit coupling, averaged over magnetic domains. The plasma frequency is Drude's, unscreened. All electrons are taken to have one mean free path λ, which isn't calculated. Correlations that make electrons heavier are left out.", "In reality an actinide's 5f bands are much changed by spin–orbit coupling and by correlation, which are left out, so these figures are only a rough guide wherever those bands reach the Fermi level.", "These are the figures of the magnetic order that is given, and can change much with that order.", "The remaining notes are on the crystal's structure and ground state.", "A real form can lie above another if it is made at high pressure or temperature. DFT can also misrank two forms, as r²SCAN puts rutile above anatase, and hcp Co above bcc.", "A partly filled 5f shell has several states in r²SCAN, and a calculation can end in one that is up to 0.1 eV per atom above the lowest, with another gap and another ranking of the magnetic orders. In our tests, r²SCAN's volumes for metals with moments on uranium, plutonium or americium ran from 6% too small to 15% too large.", "The ground state's moments on neptunium are the spins alone, without the orbital moments that spin–orbit coupling brings. The real moments on neptunium, and their order, may be quite different, and in many such metals they vanish.", "DFT can miss strong correlation in the 5f bands of neptunium, so the real states at the Fermi level may be quite different.", "r²SCAN can give a metal moments that are too large, or that the real one lacks, and can choose the wrong order."], "caution": "The crystal's structure or ground state is in some doubt; see the notes after the results.", "structure": {"cell": {"a": 5.34}, "sites": [["Np", "4a", 0, 0, 0], ["H", "8c", 0.25, 0.25, 0.25]], "relaxed_in": "r²SCAN", "starting_structure": "a calculated one from the Materials Project"}, "values": {"plasma_frequency_eV": 2.5, "resistivity_times_mean_free_path_1e-16_ohm_m2": 26.7}, "ground_state": {"method": "r²SCAN", "program": "dft", "energy_above_hull_meV_per_atom": 20, "magnetic_order": "antiferromagnetic"}, "notes_on_the_results": {"notes": ["The remaining notes are on the crystal's structure and ground state.", "The crystal lies 20 meV per atom above another structure of this formula, one built by analogy with a form of ThH₂, in space group Fm-3m too but with its atoms arranged differently.", "In its magnetic order, a distortion strains the crystal by up to 1.5%, which is averaged out in the structure that is given.", "Spin–orbit coupling takes the ground state's density of states at the Fermi level from 0.28 to 0.35 per eV per atom."]}, "run_times": {"this_property": ["r²SCAN single point with band energies, 3 runs (12 atoms, 2,048 k-points, spin-polarised): from 27 s (bands at 60 k-points) to 42 s (bands at 320 k-points) on 16 vCPUs (AMD EPYC), summing to 1.7 min.", "BoltzTraP2, band interpolation and Boltzmann transport, 2 runs (12 atoms, 8 bands): 3 s (60 irreducible k-points) and 3 s (140 irreducible k-points) on 4 vCPUs (Intel Xeon).", "Together these used 28 vCPU-minutes."]}}